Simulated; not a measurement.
{"formula": "BaAuGa2Sn", "space_group": "I4mm", "property": "relaxed structure and formation energy", "method": {"name": "r²SCAN", "program": "dft", "known_error": "On alloys and other crystals with few anions or none in our tests, it missed measured formation enthalpies by 0.05 eV per atom and volumes by 1.5% on average. Its competing phases and elements may have used one too. Put on one zero, their energies agreed within 0.13 meV per atom in nine of ten, but about one magnetic run in fifty ended in another state."}, "notes": ["A learned potential took the relaxation's first steps, and DFT finished it. No distortion of lower symmetry was looked for, except any that an order of spins or orbitals brings, so the crystal may be unstable against one.", "The values with spin–orbit coupling rest on a further run, with no atom moved. All the others leave it out.", "The hull is built from a list of measured and predicted phases of these elements, in the same method. Most of those were relaxed by a learned potential and then loosely by DFT, which in a few left the potential's cell as it was.", "In our tests the cohesive energies of 22 transition metals missed by 0.4 eV per atom on average, and a compound carries its elements' errors in proportion.", "The states at the Fermi level are averaged over about 0.1 eV.", "The formation energy is relative to bcc Ba, fcc Au, α-Ga and grey Sn.", "Our list of phases has no other structure of this formula, so none was compared.", "r²SCAN puts grey tin, the reference for Sn, about 0.1 eV per atom too far below white tin, the metal (against the real difference in Mehl et al., arXiv:2010.07168). So a metal's formation energy can be about 0.1 eV too high for each Sn atom, as our fit to measured intermetallics also finds, with a wide scatter. That changes its energy above the hull only where elemental Sn is a competing phase."], "structure": {"cell": {"a": 4.725, "c": 11.073}, "sites": [["Ba", "2a", 0, 0, 0], ["Au", "2a", 0, 0, 0.3634], ["Ga", "4b", 0, 0.5, 0.2599], ["Sn", "2a", 0, 0, 0.616]], "relaxed_in": "r²SCAN", "before_relaxation": {"source": "a guess, made by putting other elements into another crystal's structure, and relaxing or resizing it with learned potentials", "space_group": "I4mm", "cell": {"a": 4.709, "c": 11.093}, "sites": [["Ba", "2a", 0, 0, 0], ["Au", "2a", 0, 0, 0.3653], ["Ga", "4b", 0, 0.5, 0.2621], ["Sn", "2a", 0, 0, 0.6176]]}}, "values": {"formation_energy_eV_per_atom": -0.591, "energy_above_hull_meV_per_atom": 0, "cohesive_energy_eV_per_atom": 3.47, "band_gap_eV": 0.0, "states_at_fermi_level_per_eV_per_atom": 0.4, "unenhanced_sommerfeld_coefficient_mJ_per_K2_per_mol_of_atoms": 0.95, "density_g_per_cm3": 7.96, "volume_Å3_per_atom": 24.72, "magnetic_order": "none", "formation_energy_with_spin_orbit_eV_per_atom": -0.601, "band_gap_with_spin_orbit_eV": 0.0, "states_at_fermi_level_with_spin_orbit_per_eV_per_atom": 0.4, "dimensions_of_bonding": 3, "is_polar": true, "nearest_neighbours_Å": {"Au–Ga": 2.63, "Au–Sn": 2.8, "Ba–Ga": 3.56}, "neighbours": {"Ba": "8 Ga (4 at 3.56 and 4 at 3.72 Å), 4 Sn at 3.58 Å and 4 Au at 3.67 Å [1 more Sn at 4.25 Å]", "Au": "4 Ga at 2.63 Å, 1 Sn at 2.80 Å and 4 Ba at 3.67 Å", "Ga": "2 Au at 2.63 Å, 2 Sn at 2.85 Å, 4 Ga at 3.34 Å and 4 Ba (2 at 3.56 and 2 at 3.72 Å)", "Sn": "1 Au at 2.80 Å, 4 Ga at 2.85 Å and 4 Ba at 3.58 Å [1 more Ba at 4.25 Å]"}, "lowest_mixture_of_other_formulas": [{"formula": "Ba2Au3GaSn4", "space_group": "P-4m2", "share_of_atoms": 0.5, "formation_energy_eV_per_atom": -0.611, "structure_is_from": "Alexandria"}, {"formula": "BaGa4", "space_group": "I4/mmm", "share_of_atoms": 0.25, "formation_energy_eV_per_atom": -0.509, "structure_is_from": "the Materials Project"}, {"formula": "BaAuGa3", "space_group": "Cmcm", "share_of_atoms": 0.25, "formation_energy_eV_per_atom": -0.594, "structure_is_by_analogy": true}], "energy_above_that_mixture_meV_per_atom": -10}, "notes_on_the_results": {"notes": ["The relaxed crystal is itself among the listed phases, one built by analogy with a form of BaAuIn₂Sn.", "No moments survive from a start with parallel spins."]}, "run_times": {"relaxation_and_ground_state": ["The learned potential PET-MAD, first guess at the structure, which DFT may not use (5 atoms): 12 s on 4 vCPUs (Intel Xeon).", "r²SCAN single point, 4 runs (5 atoms): from 10 s (256 k-points, light settings) to 17 s (256 k-points, spin-polarised, light settings) on 4 vCPUs (AMD EPYC), summing to 55 s.", "r²SCAN relaxation (5 atoms, 400 k-points, 6 steps): 20 s on 4 vCPUs (AMD EPYC).", "r²SCAN relaxation (5 atoms, 864 k-points, 5 steps): 12 s on 16 vCPUs (AMD EPYC).", "r²SCAN single point with band energies (5 atoms, 400 k-points, bands at 153 k-points): 31 s on 4 vCPUs (AMD EPYC).", "r²SCAN single point with density of states (5 atoms, 147 k-points, 1,176-point k-mesh for the density of states): 18 s on 4 vCPUs (AMD EPYC).", "r²SCAN+SOC single point with density of states (5 atoms, 147 k-points, 1,176-point k-mesh for the density of states): 18 s on 16 vCPUs (AMD EPYC).", "Together these used 17 vCPU-minutes."]}}